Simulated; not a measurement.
{"formula": "Pd8GaBi2", "space_group": "C2/m", "property": "Bader charges", "method": {"name": "r²SCAN, with Bader's analysis of the density", "program": "our DFT code", "known_error": "In our tests on over 100 crystals, our DFT code's and VASP's mean charges of an element differed by 0.01 e in the median, and by about 0.3 e at most, in perchlorates, where our DFT code's match a calculation with all the electrons."}, "notes": ["Sites are numbered by element in the order of the structure's list, and are given only where an element's atoms differ by 0.05 e or more.", "A Bader charge is not an oxidation state: in a salt it's usually smaller, and in an alloy it also counts how the atoms share the space.", "Our own script averages the atoms' charges, and gives any maximum of the density on a bond between two like atoms of a non-metal or metalloid to those atoms.", "Electrons between the atoms, as in an electride, count as an atom's unless the density has a maximum there.", "The values leave out spin–orbit coupling."], "values": {"mean_charges_e": {"Pd": -0.23, "Ga": 0.69, "Bi": 0.58}, "charges_of_unlike_sites_e": {"Pd1": -0.21, "Pd2": -0.27, "Pd3": -0.21, "Pd4": -0.23}, "mean_basin_volumes_Å3": {"Pd": 16.9, "Ga": 11.8, "Bi": 19.8}}, "structure": {"cell": {"a": 14.834, "b": 4.253, "c": 6.15, "beta": 106.05}, "sites": [["Pd", "4i", 0.0814, 0, 0.4308], ["Pd", "4i", 0.1622, 0, 0.9254], ["Pd", "4i", 0.3415, 0, 0.7898], ["Pd", "4i", 0.4725, 0, 0.2237], ["Ga", "2a", 0, 0, 0], ["Bi", "4i", 0.3049, 0, 0.3315]], "relaxed_in": "r²SCAN", "starting_structure": "a calculated one from the Alexandria database"}, "ground_state": {"method": "r²SCAN", "program": "our DFT code", "energy_above_hull_meV_per_atom": 41, "magnetic_order": "none"}, "run_times": {"this_property": ["Our DFT code, r²SCAN single point with Bader charges (11 atoms, 512 k-points): 21 s on 16 vCPUs (AMD EPYC)."]}}